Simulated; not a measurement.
{"formula": "Hf2CuAl3", "space_group": "Cm", "property": "plasma frequency and Fermi velocity", "method": {"name": "r²SCAN", "program": "The DFT code and BoltzTraP2 26.3.1", "known_error": "In our tests on 28 metals, its plasma frequencies missed the measured ones by 13% in the median and were mostly too high, most of all in the magnets Fe and FeSn, at 1.7 and 2.6 times the measured."}, "notes": ["BoltzTraP2 interpolated the bands from 1469 irreducible k-points. The sums over the Fermi surface are at 300 K, without spin–orbit coupling. The plasma frequency is Drude's, unscreened. All electrons are taken to have one mean free path λ, which isn't calculated. Correlations that make electrons heavier are left out."], "values": {"plasma_frequency_eV": 3.46, "rms_fermi_velocity_1e5_m_per_s": 4.77, "resistivity_times_mean_free_path_1e-16_ohm_m2": 21.2, "lowest_plasma_frequency_eV": 2.63, "highest_plasma_frequency_eV": 4.52, "resistivity_times_mean_free_path_along_best_axis_1e-16_ohm_m2": 13.7, "resistivity_times_mean_free_path_along_worst_axis_1e-16_ohm_m2": 30.9}, "structure": {"cell": {"a": 9.763, "b": 4.279, "c": 6.3, "beta": 129.89}, "sites": [["Hf", "2a", 0, 0, 0], ["Hf", "2a", 0.0492, 0, 0.5441], ["Cu", "2a", 0.3544, 0, 0.5576], ["Al", "2a", 0.359, 0, 0.1368], ["Al", "2a", 0.6748, 0, 0.9347], ["Al", "2a", 0.6998, 0, 0.4206]], "relaxed_in": "r²SCAN", "starting_structure": "a guess, made by putting other elements into another crystal's structure, and relaxing or resizing it with learned potentials"}, "ground_state": {"method": "r²SCAN", "program": "dft", "energy_above_hull_meV_per_atom": 56, "magnetic_order": "none"}, "notes_on_the_results": {"notes": ["The plasma frequency is 4.52 eV at 3° from c, 2.95 at 3° from the normal to the bc plane and 2.63 along b, with a root mean square of 3.46. On their own k-mesh, these sums have 0.34 states per eV and atom at the Fermi level.", "The resistivity times λ is 13.7 × 10⁻¹⁶ Ω m² at 4° from c, 27.6 at 4° from the normal to the bc plane and 30.9 along b, with a harmonic mean of 21.2.", "The remaining notes are on the crystal's structure and ground state.", "The crystal lies 56 meV per atom above another structure of this formula, one from the Materials Project in space group R-3m."]}, "run_times": {"this_property": ["r²SCAN single point with band energies (6 atoms, 480 k-points, bands at 202 k-points): 31 s on 4 vCPUs (Intel Xeon).", "r²SCAN single point with band energies, 4 runs (6 atoms, 480 k-points): from 15 s (bands at 544 k-points) to 19 s (bands at 320 k-points) on 16 vCPUs, summing to 67 s.", "BoltzTraP2, band interpolation and Boltzmann transport, 3 runs (6 atoms, 4 bands): from 3 s (544 irreducible k-points) to 9 s (1,469 irreducible k-points) on 4 vCPUs (AMD EPYC), summing to 17 s.", "Together these used 21 vCPU-minutes."]}}